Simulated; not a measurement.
{"subject": "Diffusion of one Ni adatom on Ru(0001)", "series": ["Adatoms on Ru(0001), in which the adatom changes", "Ni adatoms on metals' close-packed faces, in which the substrate's metal changes"], "substrate": "The cell has Ru₆₄ and one adatom, in 10.79 × 10.79 Å at 60°, and is 21.9 Å high. It was cut from the hcp crystal (a = 2.697 Å in r²SCAN+rVV10, and r²SCAN+rVV10's c/a of 1.577), with close-packed rows along x, and its lowest 32 atoms are held. The clean slab was relaxed in each semilocal method, also from one random shake, which found nothing lower by over 0.02 eV. No other reconstruction was tried, whatever the real face does.", "method": {"r²SCAN+rVV10": "Plane-wave PAW in the DFT code, with a cutoff of 510 eV (the middle of a smooth one), 3 × 3 k-points centred on Γ, Gaussian smearing of 0.15 eV extrapolated to zero, and a dipole correction. Spin is collinear, with a free moment. Each site and saddle is converged to 0.03 eV/Å on DFT's own forces, and each saddle's DFT curvature along its path is negative or nearly zero, unless a doubt says otherwise. Forces had an SCF tolerance of 1e-6 eV an atom, which is looser than the default. Each energy had the default, and the program's search for lower electronic states.", "PBEsol": "Converged in the same way at its own lattice constant (-0.2%), with a cutoff of 420 eV. Its points began at r²SCAN+rVV10's, and it had no search of its own for other sites or paths.", "RPBE": "Converged in the same way at its own lattice constant (+1.4%), with a cutoff of 420 eV. Its points began at r²SCAN+rVV10's, and it had no search of its own for other sites or paths.", "search": "The learned potential PET-OMat-S v1.0.0, corrected to this case's 11 r²SCAN+rVV10 points, proposed the structures. From 6 unlike places it found 2 sites and traced 2 paths between sites, and 4 exchanges with one surface atom, of which DFT followed the lowest if it came within about 0.6 eV of the hops. Every energy here is DFT's, but which sites a saddle joins, and the stability of each point in other directions, rest on that corrected potential. An exchange that DFT didn't follow can still end far below the adatom's lowest site.", "left_out": "The energies have no zero-point or thermal part, and no spin–orbit coupling. The cell is neutral, and the surface has no defects but those named."}, "known_errors": ["Against 87 measured barriers on flat faces, mostly of metals, r²SCAN+rVV10's median error is 26% (0.08 eV), more often too high than too low, which misses our mark of 20%. Between cases that share an adatom or a substrate and differ by over 0.1 eV, it has the right order in 169 of 186 pairs, with a mean error of 47% of the mean difference. The measurements have errors too, and those of different laboratories sometimes differ severalfold. On the 67 that all three have, the median errors are 25% in r²SCAN+rVV10, 26% in PBEsol and 19% in RPBE.", "Against 26 measured adsorption energies of metal atoms, nearly all on metals, r²SCAN+rVV10's median error is 26% (0.53 eV; always guessing the measured median gives 15%), and it binds too strongly in 21. That misses our mark of 10%.", "A harder search from other starts, begun on another potential, was made for 24 random cases of this sort. It changed none of 31 barriers by over 0.03 eV, and 2 more had a value in only one of the searches. Rearranged structures are only met by chance, and it met one over 0.1 eV below the usual search's lowest in 1 of those cases. In one its lowest site was 1.6 eV (20%) higher.", "In 15 random cases on flat metals, two more layers with a finer k-mesh and more vacuum changed barriers by a mean of 0.01 eV (2% of their mean size) and at most 0.03 eV, and adsorption energies by a mean of 0.04 eV (1% or less of their mean size) and at most 0.14 eV. In 1 case the larger cell gave no barrier. In one more the two cells' lowest sites were unlike structures, 2.8 eV apart.", "In 11 random cases on flat metals, a wider cell changed barriers by a mean of 0.01 eV (3% of their mean size) and at most 0.07 eV, and adsorption energies by a mean of 0.04 eV (1% of their mean size) and at most 0.11 eV. In one more the two cells' lowest sites were unlike structures, 1.1 eV apart."], "meanings": "An adsorption energy is from the clean slab and the free atom, and is negative where the atom binds. A barrier for hopping is the highest saddle on the lowest route that was found from the adatom's lowest site to a copy of it, less that site's energy. A structure counts as rearranged, and not as a site, if an atom of the slab has left its place, or if the adatom lies over 2 Å below where it would touch the slab from above (by covalent radii).", "energies_eV": {"barrier for hopping, in the easiest direction": {"r²SCAN+rVV10": 0.257, "PBEsol": 0.272, "RPBE": 0.233}, "adsorption energy": {"r²SCAN+rVV10": -4.045, "PBEsol": -4.734, "RPBE": -3.601}}, "agreement_between_methods": ["The barrier for hopping spans 0.039 eV among these 3 methods, or 15% of their mean size.", "The adsorption energy spans 1.133 eV among these 3 methods, or 27% of their mean size.", "They agree on the sign of each energy that more than one of them gives."], "rates_per_second": {"about": "At 25, 100, 250 and 400 °C, for crossing one copy of that saddle from the site that its barrier counts from, by transition-state theory with no tunnelling or recrossing. Every method takes r²SCAN+rVV10's prefactors, which treat the adatom alone, on a held slab, as a quantum harmonic oscillator. The prefactors haven't been checked against measurements, and an error of 0.1 eV in a barrier changes a rate 49-fold at 25 °C and 5.6-fold at 400 °C.", "hopping, in the easiest direction": {"prefactor": "3.8e12, 3.7e12, 3.7e12, 3.7e12 (from vibrations of 3.6, 3.6 and 6.5 THz at the site, and 3.8 and 6.1 THz across the saddle)", "r²SCAN+rVV10": "1.7e8, 1.3e9, 1.2e10, 4.4e10", "PBEsol": "9.5e7, 7.9e8, 8.9e9, 3.4e10", "RPBE": "4.3e8, 2.7e9, 2.1e10, 6.7e10", "fastest_over_slowest": "4.6, 3.4, 2.4, 2"}}, "routes_in_r²SCAN+rVV10": {"barrier for hopping, in the easiest direction": "Routes of this height span the whole plane. On the corrected potential one of them has 2 moves, of 1.5 and 1.6 Å, and advances by (-1.3, 2.3) Å."}, "sites_and_saddles_in_r²SCAN+rVV10": {"lowest site": {"place": "an hcp hollow (above an atom of the second layer)", "nearest_neighbours_A": "3 Ru at 2.37", "height_over_the_clean_slab's_outermost_atom_A": 1.72, "most_displaced_atom_of_the_slab": "Ru, by 0.11 Å", "adatom's_Bader_charge_e": 0.03, "adatom's_Hirshfeld_moment_muB": 0.53, "cell's_moment_muB": 1.06, "change_in_the_work_function_eV": -0.27, "atoms_around_the_adatom_A": "Ni 0.00 0.00 0.00; Ru 0.00 1.66 -1.69; Ru -1.43 -0.83 -1.70; Ru 1.44 -0.83 -1.69; Ru -2.70 1.56 -1.72; Ru 0.00 -3.12 -1.72; Ru 2.70 1.56 -1.72; Ru 0.00 0.00 -3.77"}, "saddle of the hop": {"energy_over_the_lowest_site_eV": 0.257, "place": "a bridge", "nearest_neighbours_A": "2 Ru at 2.36", "height_over_the_clean_slab's_outermost_atom_A": 1.87, "most_displaced_atom_of_the_slab": "Ru, by 0.09 Å", "adatom's_Bader_charge_e": 0.1, "adatom's_Hirshfeld_moment_muB": 1.02, "cell's_moment_muB": 1.55, "change_in_the_work_function_eV": -0.39, "adatom's_rough_share_of_the_motion_along_the_path": 0.98, "atoms_around_the_adatom_A": "Ni 0.00 0.00 0.00; Ru 0.81 1.19 -1.87; Ru -0.63 -1.30 -1.87; Ru -1.90 1.09 -1.83; Ru 2.11 -1.22 -1.84; Ru -0.57 3.45 -1.87; Ru -3.27 -1.23 -1.87; Ru 0.78 -0.45 -3.93; Ru 3.49 1.11 -1.87; Ru 0.78 -3.57 -1.87"}, "other site 1": {"energy_over_the_lowest_site_eV": 0.218, "place": "an fcc hollow (above no atom of the second layer)", "nearest_neighbours_A": "2 Ru at 2.41, 1 Ru at 2.44", "height_over_the_clean_slab's_outermost_atom_A": 1.86, "most_displaced_atom_of_the_slab": "Ru, by 0.05 Å", "adatom's_Bader_charge_e": 0.07, "adatom's_Hirshfeld_moment_muB": 0.79, "cell's_moment_muB": 1.48, "change_in_the_work_function_eV": -0.34, "atoms_around_the_adatom_A": "Ni 0.00 0.00 0.00; Ru 1.35 0.82 -1.82; Ru -0.04 -1.58 -1.82; Ru -1.41 0.81 -1.82; Ru 2.66 -1.54 -1.85; Ru -0.03 3.13 -1.85; Ru -2.73 -1.54 -1.85; Ru 1.31 -0.76 -3.92"}}, "clean_surface": {"work_function_eV": {"r²SCAN+rVV10": 5.15, "PBEsol": 5.18, "RPBE": 4.85}, "top_layer's_d_band_centre_from_the_Fermi_level_eV": {"r²SCAN+rVV10": {"Ru": -1.57}}}, "free_atom": {"moment_muB": {"r²SCAN+rVV10": 2.0, "PBEsol": 2.0, "RPBE": 2.0}}, "run_times": ["r²SCAN+rVV10 relaxation of a bulk metal in the DFT code (2 atoms): 12 s on 8 vCPUs (AMD EPYC).", "r²SCAN+rVV10 relaxation of a clean slab (64 atoms): 898 s on 16 vCPUs (AMD EPYC).", "search for sites and paths on the learned potential PET-OMat-S v1.0.0 (65 atoms): 92 s on 8 vCPUs (AMD EPYC).", "r²SCAN+rVV10 single points that steer the search in the DFT code, 2 runs (65 atoms): 377 to 515 s each on 16 vCPUs (Intel Xeon).", "search for sites and paths on the learned potential PET-OMat-S v1.0.0, corrected to the DFT points so far, 2 runs (65 atoms): 121 to 155 s each on 8 vCPUs (AMD EPYC).", "r²SCAN+rVV10 points that settle a minimum, and its search for lower states, in the DFT code, 2 runs (65 atoms): 1,268 to 1,351 s each on 16 vCPUs (Intel Xeon, Intel Xeon 6975P-C).", "r²SCAN+rVV10 points that settle a saddle, and its search for lower states, in the DFT code (65 atoms): 1,227 s on 16 vCPUs (Intel Xeon).", "r²SCAN+rVV10 single point of a clean slab, with the search for lower states, in the DFT code (64 atoms): 890 s on 16 vCPUs (AMD EPYC).", "r²SCAN+rVV10 states of a free atom in the DFT code (1 atoms): 150 s on 8 vCPUs (AMD EPYC).", "r²SCAN+rVV10 single points for the adatom's vibrations in the DFT code, 2 runs (65 atoms): 810 to 1,286 s each on 16 vCPUs (AMD EPYC, Intel Xeon).", "PBEsol relaxation of a bulk metal in the DFT code (2 atoms): 8 s on 8 vCPUs (AMD EPYC).", "PBEsol relaxation of a clean slab, 2 runs (64 atoms): 13 to 207 s each on 16 vCPUs (AMD EPYC).", "PBEsol single point of a clean slab, with the search for lower states, in the DFT code (64 atoms): 151 s on 16 vCPUs (AMD EPYC).", "PBEsol states of a free atom in the DFT code (1 atoms): 58 s on 8 vCPUs (AMD EPYC).", "PBEsol points that settle a minimum, and its search for lower states, in the DFT code, 2 runs (65 atoms): 279 to 759 s each on 16 vCPUs (AMD EPYC, Intel Xeon).", "PBEsol points that settle a saddle, and its search for lower states, in the DFT code (65 atoms): 781 s on 16 vCPUs (Intel Xeon).", "RPBE relaxation of a bulk metal in the DFT code (2 atoms): 8 s on 8 vCPUs (AMD EPYC).", "RPBE relaxation of a clean slab, 2 runs (64 atoms): 14 to 187 s each on 16 vCPUs (AMD EPYC).", "RPBE single point of a clean slab, with the search for lower states, in the DFT code (64 atoms): 196 s on 16 vCPUs (AMD EPYC).", "RPBE states of a free atom in the DFT code (1 atoms): 18 s on 8 vCPUs (AMD EPYC).", "RPBE points that settle a minimum, and its search for lower states, in the DFT code, 2 runs (65 atoms): 323 to 493 s each on 16 vCPUs (AMD EPYC, Intel Xeon 6975P-C).", "RPBE points that settle a saddle, and its search for lower states, in the DFT code (65 atoms): 530 s on 16 vCPUs (AMD EPYC)."]}